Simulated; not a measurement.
{"formula": "Zr5W", "space_group": "Cm", "property": "relaxed structure and formation energy", "method": {"name": "r²SCAN", "program": "dft", "known_error": "On alloys and other crystals with few anions or none in our tests, it missed measured formation enthalpies by 0.05 eV per atom and volumes by 1.5% on average. Its competing phases and elements may have used any of our builds. Put on one zero, their energies agreed within 0.13 meV per atom in nine of ten, but about one magnetic run in fifty ended in another state."}, "notes": ["The values with spin–orbit coupling rest on a further run, with no atom moved. All the others leave it out.", "The hull is built from a list of measured and predicted phases of these elements, in the same method. Most of those were relaxed by a learned potential and then loosely by DFT, which in a few left the potential's cell as it was.", "In our tests the cohesive energies of 22 transition metals missed by 0.4 eV per atom on average, and a compound carries its elements' errors in proportion.", "The states at the Fermi level are averaged over about 0.1 eV.", "A label such as Zr1 counts that element's sites, in the structure's order.", "The formation energy is relative to ω-Zr (lower in r²SCAN than its usual form) and bcc W.", "Our list of phases has no other structure of this formula, so none was compared."], "structure": {"cell": {"a": 11.155, "b": 3.433, "c": 7.306, "beta": 110.01}, "sites": [["Zr", "2a", 0, 0, 0], ["Zr", "2a", 0.0107, 0, 0.4389], ["Zr", "2a", 0.3062, 0, 0.1513], ["Zr", "2a", 0.324, 0, 0.6129], ["Zr", "2a", 0.6458, 0, 0.7929], ["W", "2a", 0.6676, 0, 0.308]], "relaxed_in": "r²SCAN", "before_relaxation": {"source": "a calculated one from the Alexandria database", "space_group": "Cm", "cell": {"a": 11.144, "b": 3.431, "c": 7.29, "beta": 109.55}, "sites": [["Zr", "2a", 0, 0, 0], ["Zr", "2a", 0.0081, 0, 0.4409], ["Zr", "2a", 0.307, 0, 0.1483], ["Zr", "2a", 0.3233, 0, 0.6146], ["Zr", "2a", 0.6457, 0, 0.7925], ["W", "2a", 0.667, 0, 0.3097]]}}, "values": {"formation_energy_eV_per_atom": 0.098, "energy_above_hull_meV_per_atom": 132, "cohesive_energy_eV_per_atom": 5.97, "band_gap_eV": 0.0, "states_at_fermi_level_per_eV_per_atom": 1.16, "unenhanced_sommerfeld_coefficient_mJ_per_K2_per_mol_of_atoms": 2.73, "density_g_per_cm3": 8.09, "volume_Å3_per_atom": 21.9, "magnetic_order": "none", "formation_energy_with_spin_orbit_eV_per_atom": 0.107, "band_gap_with_spin_orbit_eV": 0.0, "states_at_fermi_level_with_spin_orbit_per_eV_per_atom": 1.16, "dimensions_of_bonding": 3, "is_polar": true, "nearest_neighbours_Å": {"Zr–W": 2.8, "Zr–Zr": 3.04}, "neighbours": {"Zr1": "2 W at 2.94 Å and 11 Zr at 3.09 to 3.72 Å", "Zr2": "3 W (2 at 2.84 and 1 at 3.61 Å) and 10 Zr at 3.04 to 3.43 Å", "Zr3": "2 W at 2.80 Å and 10 Zr at 3.05 to 3.43 Å", "Zr4": "2 W at 2.88 Å (73° apart) and 11 Zr at 3.23 to 3.43 Å", "Zr5": "12 Zr at 3.04 to 3.72 Å and 2 W at 3.63 and 3.69 Å", "W": "12 Zr (8 at 2.80 to 2.94 and 4 at 3.61 to 3.80 Å) and 2 W at 3.43 Å"}, "lowest_mixture_of_other_formulas": [{"formula": "Zr", "share_of_atoms": 0.75}, {"formula": "ZrW2", "space_group": "Fd-3m", "share_of_atoms": 0.25, "formation_energy_eV_per_atom": -0.135, "structure_is_from": "the Materials Project"}], "energy_above_that_mixture_meV_per_atom": 132}, "notes_on_the_results": {"notes": ["DFT reaches this structure both by itself and after a learned potential has taken the relaxation's first steps. No distortion of lower symmetry was looked for, except any that an order of spins or orbitals brings, so the crystal may be unstable against one.", "No lower state came from starting with parallel or opposed spins."]}, "run_times": {"relaxation_and_ground_state": ["The learned potential PET-MAD, first guess at the structure, which DFT may not use (6 atoms): 10 s on 4 vCPUs (Intel Xeon).", "r²SCAN single point, 24 runs (6 atoms): from 6 s (240 k-points, light settings) to 66 s (240 k-points, spin-polarised, light settings) on 4 vCPUs, summing to 11 min.", "r²SCAN single point (6 atoms, 800 k-points): 6 s on 16 vCPUs (AMD EPYC).", "r²SCAN relaxation (6 atoms, 288 k-points, 7 steps): 8 s on 16 vCPUs (AMD EPYC).", "r²SCAN relaxation (6 atoms, 120 k-points, 4 steps): 30 s on 4 vCPUs (Intel Xeon).", "r²SCAN single point with band energies (6 atoms, 392 k-points, bands at 451 k-points): 11 s on 16 vCPUs (AMD EPYC).", "r²SCAN single point with density of states (6 atoms, 180 k-points, 1,440-point k-mesh for the density of states): 11 s on 16 vCPUs (Intel Xeon).", "r²SCAN+SOC single point with density of states (6 atoms, 180 k-points, 1,440-point k-mesh for the density of states): 87 s on 16 vCPUs (Intel Xeon).", "Together these used 80 vCPU-minutes."]}}